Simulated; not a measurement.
{"formula": "NbBr5", "space_group": "P-1", "property": "each d shell's own U and V, and the gap and moments with them", "method": {"name": "linear response for U and V, starting from the crystal as relaxed in r²SCAN+rVV10", "program": "dft", "settings": {"element": "Nb"}, "run_in": "PBEsol+U+V", "as_run": ["The DFT code calculated U and V by linear response in PBEsol, without spin and with no atom moved, and repeated that until they were self-consistent."], "by_quantity": ["band gap: PBEsol with its own U and V"], "in_general": "U, the repulsion within a d shell, and V, that with the ligands' p shells, come from their occupations' response to shifted levels, self-consistently in PBEsol, on the ground state's structure and magnetic order. A U belongs to its functional and orbitals, here the 2+ ions'. Gaps missed measured ones by 0.7 eV on average. A 3d oxide's valence top can be falsely O p, as in LiCoO₂. The DFT code calculates the states, their responses and each U and V. Our own scripts take means, gaps and orbitals' shares from its outputs, and the middle of any V that it gives only as a range.", "caveats": ["U and V are calculated, but the orbitals on which they act were chosen here partly for giving gaps nearer to some measured ones, perhaps including this crystal's."]}, "notes": ["The DFT code calculated U and V by linear response in PBEsol, without spin and with no atom moved, and repeated that until they were self-consistent."], "structure": {"cell": {"a": 6.485, "b": 7.067, "c": 9.614, "alpha": 108.93, "beta": 90.89, "gamma": 116.15}, "sites": [["Nb", "2i", 0.1073, 0.2225, 0.2236], ["Br", "2i", 0.0763, 0.8139, 0.5621], ["Br", "2i", 0.1236, 0.6156, 0.8516], ["Br", "2i", 0.2479, 0.1873, 0.9547], ["Br", "2i", 0.3105, 0.0051, 0.2484], ["Br", "2i", 0.4559, 0.5861, 0.3348]], "relaxed_in": "r²SCAN+rVV10", "starting_structure": "a measured one from the Crystallography Open Database"}, "values": {"mean_U_by_linear_response_in_eV": 2.88, "mean_V_to_the_ligands_by_linear_response_in_eV": 0.21, "band_gap_by_PBEsol+U+V_in_eV": 1.81, "largest_moment_of_an_atom_by_PBEsol+U+V_in_μB": 0, "d_share_of_the_valence-band_top_by_PBEsol+U+V_in_%": 1}, "notes_on_the_results": {"notes": ["U: Nb 2.88 eV. V: Nb–Br 0.24 eV at 2.42 Å and 0.10 eV at 2.73 Å, with 0.28 eV at lengths between.", "Raising the d levels of one Nb atom drives electrons out of its shell at 0.763 per eV with the potential held, and at 0.207 once the other electrons have responded. U is roughly the difference of those two rates' reciprocals.", "Occupations of the natural d orbitals, out of 1: Nb, 3.21 electrons, 0.42, 0.39, 0.27 × 3 of each spin.", "Band gap: U and V give 1.81 eV, the same U alone gives 1.69 eV, and plain PBEsol gives 1.48 eV.", "Within 0.3 eV of the k-mesh's band edges, the valence band is 98% Br p, and the conduction band 73% Nb d and 24% Br p. Here d is counted on the 2+ ions' orbitals."]}, "run_times": {"this_calculation": ["PBEsol+U+V self-consistent Hubbard parameters by DFPT with ground states and bands (12 atoms, 6 k-points, 8-point q-mesh): 3.2 min on 16 vCPUs (AMD EPYC)."]}}